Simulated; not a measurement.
{"formula": "Ca5Ti2N6", "space_group": "C2/c", "property": "effective masses", "method": {"name": "r²SCAN without spin–orbit coupling or phonons, as the bare bands' conductivity masses, averaged over each edge's carriers at 300 K", "program": "The DFT code and BoltzTraP2 26.3.1", "known_error": "We have no test on bands as narrow as its holes', whose masses depend strongly on the functional, and whose real carriers often hop as small polarons, while in our tests the electrons' masses of 12 semiconductors were 8% off HSE06's."}, "notes": ["A carrier's mass is the harmonic mean over directions.", "The distance to the next band is the least at one k-point, among the states within 0.1 eV of the edge.", "Coordinates of k are in the reciprocal axes of the conventional cell.", "The remaining notes are on the crystal's structure and ground state.", "The gap in r²SCAN is typically 20 to 30% too narrow, by our tests."], "structure": {"cell": {"a": 10.241, "b": 6.499, "c": 12.826, "beta": 103.5}, "sites": [["Ca", "4e", 0, 0.158, 0.25], ["Ca", "8f", 0.0282, 0.2439, 0.0069], ["Ca", "8f", 0.1564, 0.3526, 0.7258], ["Ti", "8f", 0.2254, 0.41, 0.4313], ["N", "8f", 0.0499, 0.4908, 0.8761], ["N", "8f", 0.1427, 0.0009, 0.6425], ["N", "8f", 0.2102, 0.1151, 0.4144]], "relaxed_in": "r²SCAN", "starting_structure": "a calculated one from the Materials Project"}, "values": {"electron_mass_mₑ": 0.8, "electron_masses_by_direction_mₑ": {"along b": 0.41, "at 7° from a": 1.3, "at 7° from the normal to the ab plane": 1.9}, "electron_density_of_states_mass_mₑ": 0.91, "effective_density_of_conduction_states_at_300_K_per_cm3": 2.2e+19, "conduction_bottom_at": "Γ", "distance_to_the_next_conduction_band_eV": 0.06, "hole_mass_mₑ": 3.3, "hole_masses_by_direction_mₑ": {"at 4° from [101]": 2.0, "along b": 3.5, "at 9° from [10−1]": 9.1}, "hole_density_of_states_mass_mₑ": 6.1, "effective_density_of_valence_states_at_300_K_per_cm3": 3.8e+20, "valence_top_at": "near k = (0.29, 0.01, −0.54)", "distance_to_the_next_valence_band_eV": 0.0}, "ground_state": {"method": "r²SCAN", "program": "dft", "energy_above_hull_meV_per_atom": 71, "magnetic_order": "none"}, "notes_on_the_results": {"notes": ["The remaining notes are on the crystal's structure and ground state.", "Another structure of this formula, one built by analogy with a form of Ba₅Ti₂N₆, in space group P-1, lies 61 meV per atom below the crystal."]}, "run_times": {"this_property": ["r²SCAN single point with band energies, 6 runs (26 atoms, 24 k-points): from 10 s (bands at 26 k-points) to 45 s (bands at 320 k-points) on 16 vCPUs (AMD EPYC), summing to 3.0 min.", "r²SCAN single point with band energies (26 atoms, 24 k-points, bands at 1 k-point): 12 s on 4 vCPUs (AMD EPYC).", "BoltzTraP2, band interpolation and Boltzmann transport (26 atoms, 8 bands, 582 irreducible k-points): 20 s on 4 vCPUs (AMD EPYC).", "Together these used 50 vCPU-minutes."]}}